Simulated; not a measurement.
{"formula": "In7AlAs8", "space_group": "F-43m", "property": "vacancy", "of": {"defect": "As vacancy", "site": ["As", "16e", 0.875, 0.875, 0.875], "charge": 0}, "method": {"name": "r²SCAN+rVV10 supercell, relaxed in a fixed cell", "program": "dft", "known_error": "In 25 pure metals the vacancy's energy was 0.3 eV from the measured one on average and up to 1.1 eV off, and five vacancies other than O's in compounds with a gap were 0.2 to 1.1 eV too low; no alloy or metallic compound was checked, and of magnetic compounds only two oxides, whose O vacancies were 0.3 and 0.9 eV too high."}, "notes": ["It is in a supercell of 64 atoms that repeats every 12.1 Å.", "In the compound the chemical potential of As is at most its element's, and wherever it is lower, the vacancy costs less by as much.", "This functional tends to spread electrons that may really be localised, with a distortion and a deep level, and no starting structure was made to localise one.", "Only the neutral defect was calculated, though in a crystal with a gap a charged one may cost less.", "An element's sites are numbered in the order in which the structure lists them."], "caution": "Some of these results are doubtful; see the notes after them.", "structure": {"cell": {"a": 12.055}, "sites": [["In", "4a", 0, 0, 0], ["In", "24g", 0.0007, 0.25, 0.25], ["Al", "4b", 0.5, 0.5, 0.5], ["As", "16e", 0.3804, 0.3804, 0.3804], ["As", "16e", 0.875, 0.875, 0.875]], "relaxed_in": "r²SCAN+rVV10", "starting_structure": "an ordered model of a disordered alloy, made by putting other elements into a structure from the Materials Project or the Crystallography Open Database and relaxing it with the learned potential PET-OMat"}, "values": {"formation_energy_with_its_atom_put_in_its_element_eV": 2.68, "the_same_with_no_atom_moved_eV": 2.84, "element_as": "grey As (space group R-3m)", "change_of_net_moment_muB": 0.9}, "ground_state": {"method": "r²SCAN+rVV10", "program": "dft", "energy_above_hull_meV_per_atom": 8, "magnetic_order": "none"}, "notes_on_the_results": {"notes": ["Of the sites that DFT relaxed, the cheapest is As2. In the unrelaxed cell, electrons or holes crowd the bands, for which our own rough estimate has taken 0.50 eV off. Without such corrections, relaxing gains 0.49 eV.", "Relaxing moves the nearest atoms: 4 In by 0.23 to 0.69 Å inwards. The distances that shorten by 0.4 Å or more, to under 3.6 Å, are 3 In–In from 4.26 to 3.48 Å.", "The crystal's gap in r²SCAN+rVV10 is 0.41 eV, and the vacancy leaves 1.0 electrons in the conduction band or near it. Electrons or holes crowd the band of so small a cell, and an estimate of that, 0.18 eV, has been taken off the energy. Even so, the vacancy's energy can lie 0.5 eV from a lone one's.", "A learned potential (PET-OMat) gave DFT its first guesses, and found no other low minimum by pushing the atoms around this vacancy. From the undistorted crystal, DFT reached the same energy. Also relaxed: As1, 0.33 eV higher (its largest move is Al's 0.59 Å, its shortest new contact is In–In at 3.49 Å and its highest filled level lies about 0.6 eV above the valence band).", "The remaining notes are on the crystal's structure and ground state.", "In r²SCAN+rVV10, a gap as narrow as this crystal's is often half the real one, or less."]}, "run_times": {"this_property": ["The learned potential PET-OMat, relaxations of a supercell with a vacancy (63 atoms, 2 defect positions): 42 s on 16 vCPUs (AMD EPYC).", "r²SCAN+rVV10 relaxation in a fixed cell, 7 runs (2×2×2 k-mesh): from 29 s (63 atoms, spin-polarised, 2 steps) to 60 s (63 atoms, 7 steps) on 16 vCPUs (AMD EPYC), summing to 5.1 min.", "r²SCAN+rVV10 single point, 11 runs (63 atoms): from 22 s (2×2×2 k-mesh) to 2.0 min (3×3×3 k-mesh, spin-polarised) on 16 vCPUs (AMD EPYC), summing to 11 min.", "r²SCAN+rVV10 single point, 2 runs (16 atoms): 16 s (32 k-points) and 21 s (108 k-points) on 4 vCPUs (AMD EPYC).", "Together these used 4.6 vCPU-hours.", "Its runs, timed or not, include those on the perfect crystal, but not any shared ones behind its element's energy."]}}